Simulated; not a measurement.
{"formula": "Ca3As4", "space_group": "Fdd2", "property": "orbital make-up of the electronic states", "method": {"name": "r²SCAN+rVV10, with Löwdin's projections of the states", "program": "our DFT code", "known_error": "In our tests on 61 crystals, our DFT code and VASP agreed within 0.05 eV on a centre and 1 point on a share nine times in ten, but another choice of orbitals often changes a share by 10 to 60% of itself, and typically moves a centre by 0.1 eV, or by 0.3 for an early metal's d and 0.7 for a metal's p."}, "notes": ["Our DFT code projects the states on free atoms' orbitals, made orthogonal by Löwdin's method, and our own script averages over energy, so counts and shares are approximate.", "A shell's centre is the mean energy of the middle 80% of its filled states, over all its element's atoms, and its marks are the means around their 10% and 90% points. Its count includes its share of the bonds, so a formally empty shell has one too.", "Energies are from the valence-band top, and states are counted down to −17 eV. A shell may have gaps between its marks, so its centre is a mean and needn't be a level. Weight in a distant band can pull a mark far out, and the centre too.", "The shares of the highest filled and the lowest empty state are means over any states that are degenerate with them. Those within 0.3 eV can differ, since a flatter band nearby can outweigh that state.", "The rest of the states lies in shells that aren't named, such as most elements' outer s, or in no orbital, as between the atoms. Most metals' empty p shells aren't projected on, so their neighbours' counts and shares take in part of that weight.", "The empty d shell of Ca is projected on for the shares, and not for the counts.", "The d shell of Ca is wide enough to take in part of the neighbours' states, so its weight in the filled states can be too high."], "caution": "The crystal's structure or ground state is in some doubt; see the notes after the results.", "structure": {"cell": {"a": 14.242, "b": 16.889, "c": 5.686}, "sites": [["Ca", "8a", 0, 0, 0], ["Ca", "16b", 0.0045, 0.1669, 0.4563], ["As", "16b", 0.0831, 0.3312, 0.4636], ["As", "16b", 0.0889, 0.4949, 0.0034]], "relaxed_in": "r²SCAN+rVV10", "starting_structure": "a calculated one, made by putting other elements into a structure from the Materials Project or the Crystallography Open Database and relaxing it with the learned potential PET-OMat"}, "values": {"filled_shells": {"As 4s": {"electrons_per_atom": 1.8, "centre_eV": -10.31, "lower_mark_eV": -12.7, "upper_mark_eV": -6.3}, "As 4p": {"electrons_per_atom": 4.1, "centre_eV": -2.32, "lower_mark_eV": -5.4, "upper_mark_eV": -0.5}}, "shares_within_0.3_eV_of_the_valence_band_top_percent": {"As 4p": 76, "Ca 3d": 19, "As 4s": 2, "the rest": 3}, "shares_within_0.3_eV_of_the_conduction_band_bottom_percent": {"As 4p": 45, "Ca 3d": 42, "As 4s": 6, "the rest": 7}, "shares_of_the_highest_filled_state_percent": {"As 4p": 78, "Ca 3d": 17, "As 4s": 2, "the rest": 3}, "shares_of_the_lowest_empty_state_percent": {"Ca 3d": 45, "As 4p": 44, "As 4s": 7, "the rest": 4}}, "ground_state": {"method": "r²SCAN+rVV10", "program": "our DFT code", "energy_above_hull_meV_per_atom": 3, "magnetic_order": "none"}, "notes_on_the_results": {"notes": ["The remaining notes are on the crystal's structure and ground state.", "At its size, the gap in r²SCAN+rVV10 is typically 20 to 40% too narrow, by our tests, and can be under half the real one."]}, "run_times": {"this_property": ["Our DFT code, r²SCAN+rVV10 single point with density of states, 2 runs (14 atoms, 6×6×6 k-mesh, 11×11×11 k-mesh for the density of states): 1.8 to 2.0 min each on 16 vCPUs (AMD EPYC).", "Of these, the runs added for the analysis of the shells (methods run: r²SCAN+rVV10) used 29 vCPU-minutes.", "Of these, the runs added for the analysis of the band edges (methods run: r²SCAN+rVV10) used 33 vCPU-minutes.", "A calculation may also rest on runs that weren't added for it."]}}